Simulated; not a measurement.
{"formula": "AgC2N3", "space_group": "Pnma", "property": "band gap", "method": {"name": "HSE06, without phonons or spin–orbit coupling, but for the values that name the coupling", "program": "dft"}, "notes": ["HSE06's band edges were sought on its k-mesh, at points where the ground state's bands lie at or near their edges, and where its own levels pointed to a narrower gap. So a place that symmetry doesn't fix is usually taken from those bands, and is only rough.", "Coordinates of k are in the reciprocal axes of the conventional cell."], "caution": "The crystal's structure or ground state is in some doubt; see the notes after the results.", "structure": {"cell": {"a": 16.015, "b": 3.4, "c": 6.05}, "sites": [["Ag", "4c", 0.0815, 0.25, 0.1029], ["C", "4c", 0.2754, 0.25, 0.9806], ["C", "4c", 0.4109, 0.25, 0.1092], ["N", "4c", 0.2025, 0.25, 0.9719], ["N", "4c", 0.3553, 0.25, 0.9563], ["N", "4c", 0.4675, 0.25, 0.2307]], "relaxed_in": "r²SCAN+rVV10", "starting_structure": "a calculated one from the Materials Project"}, "values": {"band_gap_eV": 4.69, "gap_type": "indirect", "valence_top_at": "Γ", "conduction_bottom_at": "near k = (0, 0.49, 0)", "least_direct_gap_eV": 4.99, "least_direct_gap_at": "near k = (0, 0.47, 0.45)", "band_gap_with_spin_orbit_eV": 4.67}, "ground_state": {"method": "r²SCAN+rVV10", "program": "dft", "energy_above_hull_meV_per_atom": 423, "band_gap_eV": 3.77, "magnetic_order": "none"}, "notes_on_the_results": {"notes": ["The gap with spin–orbit coupling is HSE06's, less the 0.02 eV that the coupling takes from the gap in r²SCAN on this structure.", "The remaining notes are on the crystal's structure and ground state.", "Another structure of this formula, one from the Materials Project in space group P3_121, lies 11 meV per atom below the crystal."], "on_the_method": {"known_error": "In our tests on crystals other than halides to which it gave 4 to 6 eV, HSE06 missed 14 measured band gaps by 0.4 eV on average, nearly always too narrow, and 28 edges of absorption by as much, either way."}}, "run_times": {"this_property": ["HSE06 single point with band energies (24 atoms, 18 k-points, bands at 6 k-points): 3.8 min on 16 vCPUs (Intel Xeon).", "r²SCAN single point, 2 runs (24 atoms): 6 s (30 k-points) and 12 s (120 k-points) on 4 vCPUs (AMD EPYC).", "r²SCAN single point with band energies, 3 runs (24 atoms, 30 k-points): from 5 s (bands at 26 k-points) to 10 s (bands at 24 k-points) on 16 vCPUs, summing to 23 s.", "r²SCAN single point with band energies, 2 runs (24 atoms, 30 k-points): 13 s (bands at 7 k-points) and 15 s (bands at 15 k-points) on 4 vCPUs (AMD EPYC).", "r²SCAN+SOC single point with band energies (24 atoms, 30 k-points, with a search for the band edges): 7.7 min on 16 vCPUs (Intel Xeon).", "Together these used 3.2 vCPU-hours.", "Of these, the runs added for a study of the band edges with spin–orbit coupling used 2.2 vCPU-hours."]}}